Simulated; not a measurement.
{"formula": "SrHfRh2", "space_group": "P4/mmm", "property": "electric field gradients and quadrupole couplings", "method": {"name": "r²SCAN", "program": "dft", "known_error": "In our tests on 74 crystals, 83 quadrupole couplings of various elements lay typically 10% from the measured ones, and within 25% four times in five, though small ones can be far off."}, "notes": ["The gradients are for atoms at rest. Vzz is the tensor's principal value of largest size. A coupling is the size of eQVzz/h, for the isotope's tabulated quadrupole moment Q (Stone, IAEA, INDC(NDS)-0833, 2021).", "Spin–orbit coupling is left out, which can move the gradients at and beside Hf. In our tests it moved some heavy elements' by next to nothing, and Bi's in Bi₂Se₃ by over half."], "caution": "Some of these results are doubtful; see the notes after them.", "structure": {"cell": {"a": 3.282, "c": 7.41}, "sites": [["Sr", "1a", 0, 0, 0], ["Hf", "1b", 0, 0, 0.5], ["Rh", "2h", 0.5, 0.5, 0.3]], "relaxed_in": "r²SCAN", "starting_structure": "a calculated one from the Alexandria database"}, "values": {"sites": {"Sr": {"Vzz_1e21_V_per_m2": -9.5, "asymmetry": 0.0, "isotope": "87Sr", "quadrupole_coupling_size_MHz": 70.1, "highest_NQR_line_MHz": 11.7}, "Hf": {"Vzz_1e21_V_per_m2": 3.02, "asymmetry": 0.0, "Vzz_axis": "along c", "isotope": "177Hf", "quadrupole_coupling_size_MHz": 246, "highest_NQR_line_MHz": 52.7}, "Rh": {"Vzz_1e21_V_per_m2": 0.52, "asymmetry": 0.0}}}, "ground_state": {"method": "r²SCAN", "program": "dft", "energy_above_hull_meV_per_atom": 56, "magnetic_order": "none"}, "notes_on_the_results": {"notes": ["At Sr and Rh, a coarser mesh of k-points may change the gradient by up to a quarter, or by 0.04 × 10²¹ V/m² where it is small."]}, "run_times": {"this_property": ["r²SCAN single point with electric field gradients (4 atoms, 12,500 k-points): 18 s on 16 vCPUs (AMD EPYC).", "r²SCAN single point with electric field gradients (4 atoms, 5,054 k-points): 25 s on 4 vCPUs (AMD EPYC).", "Together these used 6.5 vCPU-minutes."]}}